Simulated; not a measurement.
{"series": "The Pt–Sn system: Hall coefficients", "what_changes": "the structure, and the share of Sn where the formulas differ", "about": "These values are gathered from the members' own records, and the series may have further members that aren't given here. A pair of members is compared in the methods that have both. The methods disagree on it if two put it in opposite orders, each by more than any stated margin, and it's otherwise too close to tell if one is within that margin. Signs are counted likewise. A percentage is null where the mean size is within the margin. Agreement between methods doesn't show that they're right.", "quantities": [{"quantity": "the mean weak-field Hall coefficient at 295 K, for equal mean free paths, in 1e-10 m³/C", "methods_and_checks": ["Plane-wave PAW DFT, on perfect crystals at zero pressure, some of which may really be disordered, or stable only at another pressure or temperature. The main method is r²SCAN. Every method takes the main one's 0 K lattice. The transport is semiclassical, and the scattering isn't calculated: all states are assumed to have equal paths. The mean is a third of the Hall tensor's trace, and is negative for electrons. Our Hall coefficients missed their lab check, which was fixed beforehand for equal paths. In 15 nonmagnetic compounds at room temperature, two of them silicides and none an aluminide, the main method's differed from the measured ones by a median 59%, with one sign wrong, and 5 of 14 elements' signs were wrong too. For equal times the compounds' differed by 57%, with no sign wrong. With the phonons' own scattering they differed by 39%, with no sign wrong, in the 14 that gave a value. Most of the measurements are of films or were read off figures, and three doubtful ones were left out. Other studies of three of our worst misses, which we looked for only afterwards, differ from those used by up to tenfold and lie nearer to ours, so these figures may overstate our errors up to twofold."], "members": [{"member": "Pt3Sn (Pm-3m)", "note": "Its lattice has imaginary harmonic phonons at 295 K in r²SCAN, PBEsol and RPBE, of up to 2.2i meV. Whether the real crystal keeps this structure wasn't calculated. In PBEsol the program warned that its phonons hadn't converged with their meshes. The mean Hall coefficient's sign depends on the scattering: r²SCAN's for equal paths is the opposite of that for equal times, and so may be wrong. In r²SCAN its bands' parts of the mean Hall coefficient for equal paths nearly cancel, so unequal scattering could change even its sign.", "r²SCAN": 2.97, "PBEsol": 2.78, "LAK": 3.1, "HSE06": 4.05, "r²SCAN with spin–orbit coupling": 14.3}, {"member": "Pt2Sn3 (P6_3/mmc)", "note": "In r²SCAN its bands' parts of the mean Hall coefficient for equal paths nearly cancel, so unequal scattering could change even its sign. In r²SCAN its ρλ differs 2.4-fold between directions, so a polycrystal's Hall coefficient can lie far from this mean.", "r²SCAN": 0.224, "PBEsol": -0.162, "LAK": 0.945, "HSE06": 0.506, "r²SCAN with spin–orbit coupling": 0.979}, {"member": "PtSn2 (Fm-3m)", "note": "The mean Hall coefficient's sign depends on the scattering: r²SCAN's for equal paths is the opposite of that for equal times and the phonons' own scattering in r²SCAN, PBEsol and RPBE, and so may be wrong. In r²SCAN its bands' parts of the mean Hall coefficient for equal paths nearly cancel, so unequal scattering could change even its sign.", "r²SCAN": -1.16, "PBEsol": -1.15, "LAK": -1.33, "HSE06": -1.03, "r²SCAN with spin–orbit coupling": -0.095}, {"member": "PtSn4 (Ccce)", "note": "For a field along at least one axis, the Hall coefficient's sign depends on the scattering. In r²SCAN its bands' parts of the mean Hall coefficient for equal paths nearly cancel, so unequal scattering could change even its sign.", "r²SCAN": 2.52, "PBEsol": 1.28, "LAK": 5.33, "HSE06": 2.74, "r²SCAN with spin–orbit coupling": 3.48}], "agreement": {"margin": 0.05, "all methods": {"on_each_member's_sign": {"agree": 3, "disagree": 1}, "on_each_pair's_order": {"agree": 5, "disagree": 1}}, "PBEsol against r²SCAN": {"on_each_member's_sign": {"agree": 3, "disagree": 1}, "on_each_pair's_order": {"agree": 6, "disagree": 0}, "mean_difference": -0.452, "mean_absolute_difference_as_percent_of_the_mean_size": 26.6, "mean_absolute_difference_in_changes_between_members_as_percent_of_their_mean_size": 26.9}, "LAK against r²SCAN": {"on_each_member's_sign": {"agree": 4, "disagree": 0}, "on_each_pair's_order": {"agree": 5, "disagree": 1}, "mean_difference": 0.873, "mean_absolute_difference_as_percent_of_the_mean_size": 55.7, "mean_absolute_difference_in_changes_between_members_as_percent_of_their_mean_size": 64.9}, "HSE06 against r²SCAN": {"on_each_member's_sign": {"agree": 4, "disagree": 0}, "on_each_pair's_order": {"agree": 6, "disagree": 0}, "mean_difference": 0.428, "mean_absolute_difference_as_percent_of_the_mean_size": 24.9, "mean_absolute_difference_in_changes_between_members_as_percent_of_their_mean_size": 19.8}, "r²SCAN with spin–orbit coupling against r²SCAN": {"on_each_member's_sign": {"agree": 4, "disagree": 0}, "on_each_pair's_order": {"agree": 6, "disagree": 0}, "mean_difference": 3.53, "mean_absolute_difference_as_percent_of_the_mean_size": 205.3, "mean_absolute_difference_in_changes_between_members_as_percent_of_their_mean_size": 216.7}}}, {"quantity": "the mean weak-field Hall coefficient at 295 K, for equal relaxation times, in 1e-10 m³/C", "methods_and_checks": ["Plane-wave PAW DFT, on perfect crystals at zero pressure, some of which may really be disordered, or stable only at another pressure or temperature. The main method is r²SCAN. Every method takes the main one's 0 K lattice. The transport is semiclassical, and the scattering isn't calculated: all states are assumed to have equal times. The mean is a third of the Hall tensor's trace, and is negative for electrons. Our Hall coefficients missed their lab check, which was fixed beforehand for equal paths. In 15 nonmagnetic compounds at room temperature, two of them silicides and none an aluminide, the main method's differed from the measured ones by a median 59%, with one sign wrong, and 5 of 14 elements' signs were wrong too. For equal times the compounds' differed by 57%, with no sign wrong. With the phonons' own scattering they differed by 39%, with no sign wrong, in the 14 that gave a value. Most of the measurements are of films or were read off figures, and three doubtful ones were left out. Other studies of three of our worst misses, which we looked for only afterwards, differ from those used by up to tenfold and lie nearer to ours, so these figures may overstate our errors up to twofold."], "members": [{"member": "Pt3Sn (Pm-3m)", "note": "Its lattice has imaginary harmonic phonons at 295 K in r²SCAN, PBEsol and RPBE, of up to 2.2i meV. Whether the real crystal keeps this structure wasn't calculated. In PBEsol the program warned that its phonons hadn't converged with their meshes. The mean Hall coefficient's sign depends on the scattering: r²SCAN's for equal paths is the opposite of that for equal times, and so may be wrong. In r²SCAN its bands' parts of the mean Hall coefficient for equal paths nearly cancel, so unequal scattering could change even its sign.", "r²SCAN": -6.21, "PBEsol": -5.61, "LAK": -6.69, "HSE06": -9.18, "r²SCAN with spin–orbit coupling": 3.96}, {"member": "Pt2Sn3 (P6_3/mmc)", "note": "In r²SCAN its bands' parts of the mean Hall coefficient for equal paths nearly cancel, so unequal scattering could change even its sign. In r²SCAN its ρλ differs 2.4-fold between directions, so a polycrystal's Hall coefficient can lie far from this mean.", "r²SCAN": 2.03, "PBEsol": 1.69, "LAK": 2.6, "HSE06": 1.85, "r²SCAN with spin–orbit coupling": 2.04}, {"member": "PtSn2 (Fm-3m)", "note": "The mean Hall coefficient's sign depends on the scattering: r²SCAN's for equal paths is the opposite of that for equal times and the phonons' own scattering in r²SCAN, PBEsol and RPBE, and so may be wrong. In r²SCAN its bands' parts of the mean Hall coefficient for equal paths nearly cancel, so unequal scattering could change even its sign.", "r²SCAN": 0.95, "PBEsol": 1.02, "LAK": 0.875, "HSE06": 0.826, "r²SCAN with spin–orbit coupling": 1.04}, {"member": "PtSn4 (Ccce)", "note": "For a field along at least one axis, the Hall coefficient's sign depends on the scattering. In r²SCAN its bands' parts of the mean Hall coefficient for equal paths nearly cancel, so unequal scattering could change even its sign.", "r²SCAN": 7.61, "PBEsol": 5.21, "LAK": 10.2, "HSE06": 8.72, "r²SCAN with spin–orbit coupling": 8.35}], "agreement": {"margin": 0.05, "all methods": {"on_each_member's_sign": {"agree": 3, "disagree": 1}, "on_each_pair's_order": {"agree": 4, "disagree": 2}}, "PBEsol against r²SCAN": {"on_each_member's_sign": {"agree": 4, "disagree": 0}, "on_each_pair's_order": {"agree": 6, "disagree": 0}, "mean_difference": -0.518, "mean_absolute_difference_as_percent_of_the_mean_size": 20.3, "mean_absolute_difference_in_changes_between_members_as_percent_of_their_mean_size": 22.1}, "LAK against r²SCAN": {"on_each_member's_sign": {"agree": 4, "disagree": 0}, "on_each_pair's_order": {"agree": 6, "disagree": 0}, "mean_difference": 0.651, "mean_absolute_difference_as_percent_of_the_mean_size": 22.1, "mean_absolute_difference_in_changes_between_members_as_percent_of_their_mean_size": 23.2}, "HSE06 against r²SCAN": {"on_each_member's_sign": {"agree": 4, "disagree": 0}, "on_each_pair's_order": {"agree": 6, "disagree": 0}, "mean_difference": -0.541, "mean_absolute_difference_as_percent_of_the_mean_size": 26.1, "mean_absolute_difference_in_changes_between_members_as_percent_of_their_mean_size": 28.9}, "r²SCAN with spin–orbit coupling against r²SCAN": {"on_each_member's_sign": {"agree": 3, "disagree": 1}, "on_each_pair's_order": {"agree": 4, "disagree": 2}, "mean_difference": 2.75, "mean_absolute_difference_as_percent_of_the_mean_size": 65.5, "mean_absolute_difference_in_changes_between_members_as_percent_of_their_mean_size": 73.2}}}, {"quantity": "the transverse magnetoresistance at 295 K, in 10 T and for a path of 10 nm, in %", "methods_and_checks": ["Plane-wave PAW DFT, on perfect crystals at zero pressure, some of which may really be disordered, or stable only at another pressure or temperature. The main method is r²SCAN. Every method takes the main one's 0 K lattice. The transport is semiclassical, and the scattering isn't calculated: all states are assumed to have equal paths. It's a mean over three axes at right angles, and has no lab check."], "members": [{"member": "Pt3Sn (Pm-3m)", "note": "Its lattice has imaginary harmonic phonons at 295 K in r²SCAN, PBEsol and RPBE, of up to 2.2i meV. Whether the real crystal keeps this structure wasn't calculated. In PBEsol the program warned that its phonons hadn't converged with their meshes.", "r²SCAN": 0.85, "PBEsol": 0.84, "LAK": 0.87, "HSE06": 0.95, "r²SCAN with spin–orbit coupling": 1.5}, {"member": "Pt2Sn3 (P6_3/mmc)", "r²SCAN": 1.5, "PBEsol": 1.6, "LAK": 1.4, "HSE06": 1.3, "r²SCAN with spin–orbit coupling": 1.9}, {"member": "PtSn2 (Fm-3m)", "r²SCAN": 0.99, "PBEsol": 0.99, "LAK": 1.0, "HSE06": 0.97, "r²SCAN with spin–orbit coupling": 0.97}, {"member": "PtSn4 (Ccce)", "r²SCAN": 5.3, "PBEsol": 5.7, "LAK": 5.3, "HSE06": 5.5, "r²SCAN with spin–orbit coupling": 4.8}], "agreement": {"margin": 0.01, "all methods": {"on_each_member's_sign": {"agree": 4, "disagree": 0}, "on_each_pair's_order": {"agree": 5, "disagree": 1}}, "PBEsol against r²SCAN": {"on_each_member's_sign": {"agree": 4, "disagree": 0}, "on_each_pair's_order": {"agree": 6, "disagree": 0}, "mean_difference": 0.123, "mean_absolute_difference_as_percent_of_the_mean_size": 5.9, "mean_absolute_difference_in_changes_between_members_as_percent_of_their_mean_size": 9.6}, "LAK against r²SCAN": {"on_each_member's_sign": {"agree": 4, "disagree": 0}, "on_each_pair's_order": {"agree": 6, "disagree": 0}, "mean_difference": -0.0175, "mean_absolute_difference_as_percent_of_the_mean_size": 1.5, "mean_absolute_difference_in_changes_between_members_as_percent_of_their_mean_size": 2.7}, "HSE06 against r²SCAN": {"on_each_member's_sign": {"agree": 4, "disagree": 0}, "on_each_pair's_order": {"agree": 6, "disagree": 0}, "mean_difference": 0.02, "mean_absolute_difference_as_percent_of_the_mean_size": 6.0, "mean_absolute_difference_in_changes_between_members_as_percent_of_their_mean_size": 9.5}, "r²SCAN with spin–orbit coupling against r²SCAN": {"on_each_member's_sign": {"agree": 4, "disagree": 0}, "on_each_pair's_order": {"agree": 5, "disagree": 1}, "mean_difference": 0.132, "mean_absolute_difference_as_percent_of_the_mean_size": 18.2, "mean_absolute_difference_in_changes_between_members_as_percent_of_their_mean_size": 27.9}}}]}